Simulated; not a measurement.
{"property": "hyperfine couplings of a paramagnetic defect, as ESR and ENDOR would see them", "host": "hafnon, HfSiO₄", "formula": "HfSiO4", "defect": "Sc on a site of Hf", "symbol": "Sc_Hf", "charge": 0, "spin_S": "1/2", "method": "Every coupling is calculated by DFT, and not measured, in the plane-wave PAW program VASP 6.6.1 (a patched build), with the tensors as in Szász, Hornos, Marsman and Gali (Phys. Rev. B 88, 075202). Each is under its method's name: the screened hybrid HSE06; DD-PBE0, an unscreened hybrid with a share of 1/ε∞ = 0.269 of exact exchange (with ε∞ from r²SCAN in our DFT code); the meta-GGA r²SCAN; or the GGA PBEsol. With less exact exchange a trapped carrier tends to spread further. The cell has 180 sites, on r²SCAN's lattice from our DFT code, with the Γ point alone, a cutoff of 400 eV and the PAW files Hf_sv, O, Sc_sv and Si_GW. The starting structure and the spin came from an earlier search over sites, shapes and spins, in r²SCAN and HSE06 in our DFT code. HSE06 relaxed it at that spin, aiming at forces under 0.05 eV/Å. Each method was then made self-consistent at that one structure and spin, from HSE06's orbitals. The contact term includes VASP's perturbative term for the core's polarisation at O and Sc, which VASP finds with a GGA's potential in every method. It leaves out the frozen core's polarisation at Hf and Si. No quadrupole coupling is given for Hf, as the field gradient there depends too much on the PAW file or on spin–orbit coupling. The calculation is scalar-relativistic, with no spin–orbit coupling, and so has no g shift and no orbital term. It has no vibrations either. Nuclear spins, moments and abundances are from EasySpin's table, after Stone (IAEA INDC(NDS)-0658 and 0650).", "lab_check": "For nuclei other than transition-metal guests' own, the method passed its check against 73 measured couplings of 45 centres: HSE06's median error in a coupling's size was 7%, with 65 within 30%. DD-PBE0's was 7%, r²SCAN's 10% and PBEsol's 19%. HSE06's median error in 16 measured quadrupole couplings' sizes was 8%, and 58 of 71 centres had the point group of their source's model. Signs weren't checked, and many of the measured values were read from abstracts or from others' tables. Another 8 measured centres have no finished calculation.", "known_error": "In tests in HSE06 on a few centres, the largest coupling of the atom with the most spin changed by up to 7% in a cell twice as large (5 centres, in SiC, AlN, Si₃N₄ and HfO₂), by up to 3% with a higher cutoff and finer grids (9 centres), and by under 1% when relaxed further (10). In the first two of those tests, weaker couplings changed by up to 11% and 6%. All of those were at the Γ point. For five more centres in smaller cells of InGaZnO₄, In₂O₃ and ZnO, three of them at a mean-value point, the higher cutoff and finer grids changed none by over 4%. In narrower gaps the spin reaches further, and the errors are larger: for Se⁺ in Si, in PBEsol, 512 sites on a mesh changed the nearest Si's coupling by about 20%, and a weaker one by over a factor of two. Each PAW file was tested on a few small radicals or free ions, against all-electron X2C in PySCF in the same functional, with the coupling's operator by our own code. Each isotope below has VASP's error in a for the worst test with s-like spin, and for the worst with pure p or d spin, whose a comes from polarisation alone, where there was such a test. Those errors are percentages of the all-electron HSE06 value, and a positive one lies on the side away from zero. With p or d spin, much of r²SCAN's and PBEsol's difference from HSE06 in a is this error in the core's treatment, so b and the atoms' spins compare the functionals more fairly. The field gradients weren't tested in that way. Quadrupole couplings of B, Zn, Ga, Ge and In may be somewhat off. Searching 47 defects again, with three times the random moves, found a state that was over 0.1 eV lower at 5 of their 154 stable charges (3%), all in oxides.", "definitions": "Couplings are for H = S·A·I, with the state's whole spin S, and include the sign of the isotope's magnetic moment. The isotropic part a is the contact term. The axial part b is half of the dipolar principal value of largest size, so an axial tensor has a + 2b along its axis and a − b across it. At g = 2, 28.0 MHz splits a line by 1 mT. Vzz is the electric field gradient's principal value of largest size, and η is |Vxx − Vyy|/|Vzz|. In the methods other than HSE06, b and Vzz are from the principal values whose axes lie nearest to HSE06's. An atom's spin is the net spin, in electrons, of all the space that is nearer to it than to any other atom, so a vacancy's is shared among its neighbours. The parts by angular momentum are those within its PAW sphere, which misses much of a diffuse orbital and can take in some of a neighbour's. Places are in Å from the defect's middle. They and the axes are in the Cartesian frame of the primitive cell below. A small v is a vacancy.", "notes": ["The search met a lower state, at this charge or another, in which the host had rearranged further or another defect had formed. That state wasn't taken as a start."], "structure_in_HSE06": {"in_words": "One Sc lies on an 8-fold site of Hf, with 8 O at 2.08 to 2.71 Å.", "atoms_as_element_x_y_z_spin": ["Sc 0.00 0.00 0.00 0.00", "O 0.02 -2.06 0.28 0.00", "O -2.07 0.08 -0.53 0.00", "O 2.07 0.11 -0.55 0.01", "O 0.02 2.16 0.20 0.02", "O -1.22 0.06 1.84 0.00", "O 1.25 0.06 1.83 0.00", "O 0.03 -1.09 -2.04 0.06", "O -0.11 1.42 -2.31 0.67", "Si 0.02 0.06 2.88 0.00"]}, "spin_on_all_atoms_by_element": {"HSE06": {"Hf": -0.01, "O": 1.03, "Sc": 0.0, "Si": -0.01}, "DD-PBE0": {"Hf": -0.01, "O": 1.03, "Sc": 0.0, "Si": -0.01}, "r²SCAN": {"Hf": -0.02, "O": 1.04, "Sc": 0.0, "Si": -0.02}, "PBEsol": {"Hf": -0.02, "O": 1.03, "Sc": 0.0, "Si": -0.01}}, "isotopes": {"⁴⁵Sc": {"I": "7/2", "γ/2π_MHz/T": 10.359, "Q_barn": -0.22, "natural_abundance_percent": 100.0, "tests_on_radicals": {"with pure d spin": {"all_electron_a_in_HSE06_MHz": -230, "VASP's_error_percent": {"HSE06": 3, "r²SCAN": -24, "PBEsol": 4}}, "with s-like spin": {"all_electron_a_in_HSE06_MHz": 1569, "VASP's_error_percent": {"HSE06": -4, "r²SCAN": 1, "PBEsol": -4}}, "VASP's_error_in_b_in_HSE06_percent": 13}}, "¹⁷O": {"I": "5/2", "γ/2π_MHz/T": -5.774, "Q_barn": -0.0256, "natural_abundance_percent": 0.038, "tests_on_radicals": {"with s-like spin": {"all_electron_a_in_HSE06_MHz": -275, "VASP's_error_percent": {"HSE06": 3, "r²SCAN": 15, "PBEsol": 6}}, "with pure p spin": {"all_electron_a_in_HSE06_MHz": -58.8, "VASP's_error_percent": {"HSE06": 5, "r²SCAN": 69, "PBEsol": 19}}, "VASP's_error_in_b_in_HSE06_percent": 2}}, "²⁹Si": {"I": "1/2", "γ/2π_MHz/T": -8.465, "natural_abundance_percent": 4.6832, "tests_on_radicals": {"with s-like spin": {"all_electron_a_in_HSE06_MHz": -416, "VASP's_error_percent": {"HSE06": 1, "r²SCAN": -5, "PBEsol": 2}}, "with pure p spin": {"all_electron_a_in_HSE06_MHz": -145, "VASP's_error_percent": {"HSE06": 3, "r²SCAN": -15, "PBEsol": 8}}, "VASP's_error_in_b_in_HSE06_percent": -1}}, "¹⁷⁷Hf": {"I": "7/2", "γ/2π_MHz/T": 1.728, "Q_barn": 3.37, "natural_abundance_percent": 18.6, "tests_on_radicals": {"with pure d spin": "none", "with s-like spin": {"all_electron_a_in_HSE06_MHz": 511, "VASP's_error_percent": {"HSE06": 10, "r²SCAN": 10, "PBEsol": 12}}, "VASP's_error_in_b_in_HSE06_percent": -7}}}, "about_the_shells": "No symmetry was imposed on the runs. The approximate point group has those of the crystal's operations that keep the nearby atoms within 0.07 Å (0.2 Å in a flexible network, if its bonds match), and the main spins and their couplings within 15%, in HSE06 or on a mesh if one was run. Spins and tensors are averaged over it, since the supercell and its k-point often have less symmetry than the defect. Where they split like nuclei by more than that, the group found is too low. A shell is the nuclei of one element that lie about as far from the defect's middle and whose principal values match within about 5% of the largest, by symmetry or by chance. Its values are their mean, and its place, neighbours and axis are those of one of them. Only the defect's own atoms, those with the most spin and the most strongly coupled are given, and none that lies nearly as close to the defect's image in the next cell. The values are for one frozen structure, whose spin can be gathered on fewer atoms than ESR finds. A real centre that hops or tunnels between like distortions shows their average, and one on another of the host's sites may differ.", "approximate_point_group": "C1", "shells": [{"nucleus": "⁴⁵Sc", "count": 1, "role": "the defect's own", "place_Å": "0.00 0.00 0.00", "from_the_nearest_atom_with_the_most_spin_Å": 2.71, "neighbours": "8 O at 2.08 to 2.71 Å", "spin_on_each_atom": {"HSE06": -0.002, "DD-PBE0": -0.002, "r²SCAN": -0.002, "PBEsol": -0.001}, "spin_in_its_sphere_in_HSE06": {"s": -0.001, "p": -0.001, "d": -0.002}, "isotropic_a_MHz": {"HSE06": -8.97, "DD-PBE0": -9.17, "r²SCAN": -7.04, "PBEsol": -3.84}, "core's_part_of_a_in_HSE06_MHz": 0.29, "axial_b_MHz": {"HSE06": 1.05, "DD-PBE0": 1.05, "r²SCAN": 0.95, "PBEsol": 0.73}, "principal_values_in_HSE06_MHz": [-10.2, -9.82, -6.88], "axis_of_b_in_HSE06": "-0.17 0.89 -0.42", "quadrupole_coupling_eQVzz/h_MHz": {"HSE06": -20.5, "DD-PBE0": -20.7, "r²SCAN": -20.3, "PBEsol": -18.5}, "η_in_HSE06": 0.24}, {"nucleus": "¹⁷O", "count": 1, "role": "the one with the most spin in HSE06", "place_Å": "-0.11 1.42 -2.31", "neighbours": "1 Si at 1.67 Å, 1 Hf at 2.16 Å and 1 Sc at 2.71 Å", "spin_on_each_atom": {"HSE06": 0.669, "DD-PBE0": 0.689, "r²SCAN": 0.537, "PBEsol": 0.401}, "spin_in_its_sphere_in_HSE06": {"s": 0.011, "p": 0.556}, "isotropic_a_MHz": {"HSE06": -49.4, "DD-PBE0": -50.4, "r²SCAN": -72.0, "PBEsol": -21.1}, "core's_part_of_a_in_HSE06_MHz": 88.5, "axial_b_MHz": {"HSE06": -105, "DD-PBE0": -108, "r²SCAN": -84.9, "PBEsol": -61.0}, "principal_values_in_HSE06_MHz": [-260, 56.1, 55.2], "axis_of_b_in_HSE06": "0.51 -0.47 0.72", "quadrupole_coupling_eQVzz/h_MHz": {"HSE06": -11.6, "DD-PBE0": -12.0, "r²SCAN": -8.67, "PBEsol": -5.61}, "η_in_HSE06": 0.69}, {"nucleus": "¹⁷O", "count": 1, "place_Å": "-1.16 3.28 -3.51", "from_the_nearest_atom_with_the_most_spin_Å": 2.45, "neighbours": "1 Si at 1.65 Å and 2 Hf at 2.18 to 2.27 Å", "spin_on_each_atom": {"HSE06": 0.198, "DD-PBE0": 0.191, "r²SCAN": 0.206, "PBEsol": 0.181}, "spin_in_its_sphere_in_HSE06": {"s": 0.005, "p": 0.174}, "isotropic_a_MHz": {"HSE06": -31.4, "DD-PBE0": -32.2, "r²SCAN": -37.1, "PBEsol": -17.7}, "core's_part_of_a_in_HSE06_MHz": 28.2, "axial_b_MHz": {"HSE06": -33.6, "DD-PBE0": -32.6, "r²SCAN": -34.1, "PBEsol": -28.6}, "principal_values_in_HSE06_MHz": [-98.7, 2.63, 1.75], "axis_of_b_in_HSE06": "-0.30 0.87 -0.39", "quadrupole_coupling_eQVzz/h_MHz": {"HSE06": 2.98, "DD-PBE0": 2.94, "r²SCAN": 2.8, "PBEsol": 2.36}, "η_in_HSE06": 0.31}, {"nucleus": "¹⁷O", "count": 1, "place_Å": "0.03 -1.09 -2.04", "from_the_nearest_atom_with_the_most_spin_Å": 2.52, "neighbours": "1 Si at 1.59 Å, 1 Hf at 2.16 Å and 1 Sc at 2.31 Å", "spin_on_each_atom": {"HSE06": 0.059, "DD-PBE0": 0.057, "r²SCAN": 0.07, "PBEsol": 0.063}, "spin_in_its_sphere_in_HSE06": {"s": 0.001, "p": 0.053}, "isotropic_a_MHz": {"HSE06": -6.2, "DD-PBE0": -6.41, "r²SCAN": -9.18, "PBEsol": -3.5}, "core's_part_of_a_in_HSE06_MHz": 8.65, "axial_b_MHz": {"HSE06": -10.5, "DD-PBE0": -10.2, "r²SCAN": -12.0, "PBEsol": -10.1}, "principal_values_in_HSE06_MHz": [-27.3, 4.43, 4.25], "axis_of_b_in_HSE06": "0.22 0.89 0.39", "quadrupole_coupling_eQVzz/h_MHz": {"HSE06": 3.44, "DD-PBE0": 3.41, "r²SCAN": 3.24, "PBEsol": 2.97}, "η_in_HSE06": 0.87}, {"nucleus": "²⁹Si", "count": 1, "place_Å": "0.00 0.00 -3.20", "from_the_nearest_atom_with_the_most_spin_Å": 1.67, "neighbours": "4 O at 1.59 to 1.67 Å", "spin_on_each_atom": {"HSE06": -0.011, "DD-PBE0": -0.011, "r²SCAN": -0.012, "PBEsol": -0.006}, "spin_in_its_sphere_in_HSE06": {"s": -0.003, "p": -0.008, "d": -0.002}, "isotropic_a_MHz": {"HSE06": 24.6, "DD-PBE0": 25.1, "r²SCAN": 23.3, "PBEsol": 16.8}, "axial_b_MHz": {"HSE06": -0.74, "DD-PBE0": -0.76, "r²SCAN": -0.46, "PBEsol": -0.45}, "principal_values_in_HSE06_MHz": [25.9, 24.8, 23.2], "axis_of_b_in_HSE06": "-0.06 0.83 0.55"}, {"nucleus": "¹⁷⁷Hf", "count": 1, "place_Å": "0.03 3.45 -1.59", "from_the_nearest_atom_with_the_most_spin_Å": 2.16, "neighbours": "8 O at 2.07 to 2.30 Å", "spin_on_each_atom": {"HSE06": -0.012, "DD-PBE0": -0.012, "r²SCAN": -0.011, "PBEsol": -0.007}, "spin_in_its_sphere_in_HSE06": {"p": -0.001, "d": -0.012}, "isotropic_a_MHz": {"HSE06": -17.4, "DD-PBE0": -17.7, "r²SCAN": -14.8, "PBEsol": -10.3}, "axial_b_MHz": {"HSE06": -0.65, "DD-PBE0": -0.66, "r²SCAN": -0.58, "PBEsol": -0.37}, "principal_values_in_HSE06_MHz": [-18.7, -17.2, -16.3], "axis_of_b_in_HSE06": "0.26 0.71 0.66"}, {"nucleus": "¹⁷O", "count": 1, "place_Å": "-1.21 0.03 -4.25", "from_the_nearest_atom_with_the_most_spin_Å": 2.63, "neighbours": "1 Si at 1.61 Å and 2 Hf at 2.12 to 2.26 Å", "spin_on_each_atom": {"HSE06": 0.038, "DD-PBE0": 0.036, "r²SCAN": 0.054, "PBEsol": 0.059}, "spin_in_its_sphere_in_HSE06": {"s": 0.001, "p": 0.035}, "isotropic_a_MHz": {"HSE06": -2.12, "DD-PBE0": -2.14, "r²SCAN": -5.02, "PBEsol": -1.58}, "core's_part_of_a_in_HSE06_MHz": 5.76, "axial_b_MHz": {"HSE06": -7.09, "DD-PBE0": -6.81, "r²SCAN": -9.39, "PBEsol": -9.49}, "principal_values_in_HSE06_MHz": [-16.3, 5.02, 4.92], "axis_of_b_in_HSE06": "0.12 0.89 0.44", "quadrupole_coupling_eQVzz/h_MHz": {"HSE06": -2.46, "DD-PBE0": -2.5, "r²SCAN": -2.05, "PBEsol": -1.86}, "η_in_HSE06": 0.75}, {"nucleus": "¹⁷O", "count": 1, "place_Å": "0.02 2.16 0.20", "from_the_nearest_atom_with_the_most_spin_Å": 2.62, "neighbours": "1 Si at 1.63 Å, 1 Sc at 2.17 Å and 1 Hf at 2.20 Å", "spin_on_each_atom": {"HSE06": 0.017, "DD-PBE0": 0.016, "r²SCAN": 0.019, "PBEsol": 0.016}, "spin_in_its_sphere_in_HSE06": {"s": 0.001, "p": 0.015}, "isotropic_a_MHz": {"HSE06": -6.85, "DD-PBE0": -7.09, "r²SCAN": -5.98, "PBEsol": -3.25}, "core's_part_of_a_in_HSE06_MHz": 2.37, "axial_b_MHz": {"HSE06": -3.21, "DD-PBE0": -3.14, "r²SCAN": -3.38, "PBEsol": -2.78}, "principal_values_in_HSE06_MHz": [-13.3, -3.69, -3.59], "axis_of_b_in_HSE06": "-0.12 0.02 0.99", "quadrupole_coupling_eQVzz/h_MHz": {"HSE06": 3.19, "DD-PBE0": 3.19, "r²SCAN": 2.96, "PBEsol": 2.79}, "η_in_HSE06": 0.96}], "agreement_between_methods": {"about": "Each is against HSE06. The overlap is 1 − Σ|s − s′|/Σ(|s| + |s′|) over all atoms, and is 1 where their spins are the same. The counts and the mean are over the shells above that have a principal value of 5 MHz or more in HSE06, and the mean is of the changes' sizes, in the principal value whose axis lies nearest to that of HSE06's largest. DD-PBE0 has nearly HSE06's share of exact exchange in this host, so their agreement is little test.", "DD-PBE0": {"overlap_of_the_atoms'_spins": 0.98, "shells_with_the_same_sign_of_a": "8 of 8", "same_strongest_shell": true, "mean_change_in_the_largest_principal_value_percent": 2}, "r²SCAN": {"overlap_of_the_atoms'_spins": 0.87, "shells_with_the_same_sign_of_a": "8 of 8", "same_strongest_shell": true, "mean_change_in_the_largest_principal_value_percent": 16}, "PBEsol": {"overlap_of_the_atoms'_spins": 0.72, "shells_with_the_same_sign_of_a": "8 of 8", "same_strongest_shell": true, "mean_change_in_the_largest_principal_value_percent": 34}}, "host_crystal": {"space_group": "I4_1/amd", "primitive_cell_Å": ["3.2906 3.2906 2.9854", "-3.2906 -3.2906 2.9854", "3.2906 -3.2906 -2.9854"], "supercell_matrix": [[3, 1, 1], [-1, 0, 2], [-2, -3, -2]], "nearest_image_Å": 13.7}, "run_times": ["a rough start in PBEsol or PBEsol+U, an HSE06 relaxation, and the couplings in HSE06 and then in the three other methods, in VASP (180 atoms): 13,348 s on 16 vCPUs (AMD EPYC)."]}